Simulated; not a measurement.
{"formula": "Gd2Co3Si5", "space_group": "Ibam", "property": "magnetic moments under pressure", "method": {"name": "r²SCAN, from cells of slightly less and more volume with the shape and atoms relaxed, at 0 K", "program": "dft", "known_error": "In our tests of r²SCAN on three strongly magnetic metals, the net moment's fall with pressure was within 12% of the measured one in two of them, but three times too small in YFe₂, and in 29 crystals whose d ln m/d ln V was 1 or more, another meta-GGA found no magnetic order in half, and typically differed by a factor of two in the rest."}, "notes": ["The remaining notes are on the crystal's structure and ground state.", "r²SCAN puts the magnetic metals Cr, Fe and Co too low in energy beside many of their compounds, so one that has been made can seem unstable, most of all where that element is among its competing phases.", "r²SCAN can give a metal moments that are too large, or that the real one lacks, and can choose the wrong order."], "caution": "Some of these results are doubtful; see the notes after them.", "structure": {"cell": {"a": 9.497, "b": 11.284, "c": 5.545}, "sites": [["Gd", "8j", 0.2345, 0.3669, 0], ["Co", "4a", 0, 0, 0.25], ["Co", "8j", 0.1088, 0.6374, 0], ["Si", "4b", 0.5, 0, 0.25], ["Si", "8g", 0, 0.2286, 0.25], ["Si", "8j", 0.1553, 0.1009, 0]], "relaxed_in": "r²SCAN", "starting_structure": "a calculated one from the Open Quantum Materials Database"}, "values": {"log_moment_slope_with_log_volume": 0.25, "hydrostatic_bulk_modulus_GPa": 144}, "ground_state": {"method": "r²SCAN", "program": "dft", "energy_above_hull_meV_per_atom": 6, "magnetic_order": "antiferromagnetic", "kind_of_order_is_decided_in_this_method": false}, "notes_on_the_results": {"notes": ["With 2% less and more volume (steps of 0.02 in ln V), and the shape and atoms relaxed, in the same magnetic order, the pressure changes by +3.01 and −2.75 GPa, which is a bulk modulus of 144 GPa. Each 1% of volume changes a by 0.30%, b by 0.28% and c by 0.42%.", "The integral of the spin density's size, which is 1.57 μB per atom, changes by −0.48% when squeezed and by +0.52% when stretched, so d ln m/d ln V is 0.25.", "Its elastic constants didn't settle whether the structure is mechanically stable, and these results are for it with its symmetry kept.", "The remaining notes are on the crystal's structure and ground state.", "The crystal lies 6 meV per atom above another structure of this formula, one built by analogy with a form of Tb₂Co₃Si₅, in space group C2/c.", "The magnetic order is undecided, since the lowest states are too close to rank with confidence."]}, "run_times": {"this_property": ["r²SCAN relaxation in a fixed cell, 8 runs (40 atoms, 168 k-points, spin-polarised): from 79 s (2 steps) to 2.6 min (4 steps) on 16 vCPUs (AMD EPYC), summing to 15 min."]}}